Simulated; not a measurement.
{"formula": "CsGa3S5", "space_group": "P2_1/c", "property": "Bader charges", "method": {"name": "r²SCAN+rVV10, with Bader's analysis of the density", "program": "our DFT code", "known_error": "In our tests on over 100 crystals, our DFT code's and VASP's mean charges of an element differed by 0.01 e in the median, and by about 0.3 e at most, in perchlorates, where our DFT code's match a calculation with all the electrons."}, "notes": ["Sites are numbered by element in the order of the structure's list, and are given only where an element's atoms differ by 0.05 e or more.", "A Bader charge is not an oxidation state: in a salt it's usually smaller, and in an alloy it also counts how the atoms share the space.", "Our own script averages the atoms' charges, and gives any maximum of the density on a bond between two like atoms of a non-metal or metalloid to those atoms.", "The remaining notes are on the crystal's structure and ground state.", "The gap in r²SCAN+rVV10 is typically 20 to 30% too narrow, by our tests."], "values": {"mean_charges_e": {"Cs": 0.84, "Ga": 1.31, "S": -0.96}, "charges_of_unlike_sites_e": {"S1": -1.0, "S2": -0.98, "S3": -0.94, "S4": -0.93, "S5": -0.94}, "mean_basin_volumes_Å3": {"Cs": 37.9, "Ga": 12.5, "S": 31.5}}, "structure": {"cell": {"a": 10.623, "b": 12.724, "c": 6.922, "beta": 91.06}, "sites": [["Cs", "4e", 0.1399, 0.0796, 0.3677], ["Ga", "4e", 0.1646, 0.7001, 0.4846], ["Ga", "4e", 0.3687, 0.038, 0.897], ["Ga", "4e", 0.4843, 0.724, 0.262], ["S", "4e", 0.0588, 0.6996, 0.7653], ["S", "4e", 0.1786, 0.534, 0.3713], ["S", "4e", 0.3344, 0.1908, 0.7479], ["S", "4e", 0.3572, 0.7089, 0.9936], ["S", "4e", 0.4543, 0.0505, 0.2118]], "relaxed_in": "r²SCAN+rVV10", "starting_structure": "a calculated one from the Materials Project"}, "ground_state": {"method": "r²SCAN+rVV10", "program": "our DFT code", "energy_above_hull_meV_per_atom": 0, "magnetic_order": "none"}, "run_times": {"this_property": ["Our DFT code, r²SCAN+rVV10 single point with Bader charges (36 atoms, 54 k-points): 49 s on 16 vCPUs (AMD EPYC)."]}}